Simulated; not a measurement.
{"formula": "Sc2Mn4Ni3C3", "space_group": "C2/c", "property": "magnetic ground state among collinear orders", "method": {"name": "r²SCAN", "program": "dft", "known_error": "On metals of V to Ni other than oxides and halides in our tests, it told rightly whether a magnet has a net moment or is an antiferromagnet in 82 of 96, made strong magnets' net moments 14% too large on average, and gave moments to 13 of 22 that have no magnetic order. Its competing phases and elements may have used any of our builds. Put on one zero, their energies agreed within 0.13 meV per atom in nine of ten, but about one magnetic run in fifty ended in another state."}, "notes": ["The moments are spins alone, and a site's is that within a sphere whose radius is about 0.4 of its atom's shortest bond.", "A label such as Mn1 counts that element's sites, in the structure's order.", "Plain r²SCAN's moments in the antiferromagnetic metals that we tested were about right where the measured ones are large, but 1 to 2 μB too high where those are about 2 μB or less. Plain r²SCAN also gives moments, small or large, to many metals that have no magnetic order."], "caution": "Some of these results are doubtful; see the notes after them.", "structure": {"cell": {"a": 8.778, "b": 5.07, "c": 12.587, "beta": 103.99}, "sites": [["Sc", "8f", 0.0394, 0.0823, 0.878], ["Mn", "8f", 0.1109, 0.4064, 0.082], ["Mn", "8f", 0.227, 0.4216, 0.4187], ["Ni", "4e", 0, 0.4247, 0.25], ["Ni", "8f", 0.257, 0.3447, 0.7482], ["C", "4c", 0.25, 0.25, 0], ["C", "8f", 0.0883, 0.2634, 0.5]], "relaxed_in": "r²SCAN", "starting_structure": "a calculated one from the Open Quantum Materials Database"}, "values": {"magnetic_order": "antiferromagnetic", "kind_of_order_is_decided_in_this_method": true, "net_moment_μB_per_formula_unit": 0.0, "site_moments_μB": {"Sc": [0.06, -0.06], "Mn1": [2.06, -2.06], "Mn2": [2.0, -2.0], "Ni1": [0.64, -0.64], "Ni2": [0.6, -0.6]}, "list_of_orders": [{"order": "the ground state's order (spins opposed in all of the Mn1–Mn1 pairs at 2.68 Å, all of the Mn2–Mn2 pairs at 2.69 Å, all of the Mn1–Mn2 pairs at 2.69 Å and none at 4.09 Å)", "energy_meV_per_magnetic_atom": -13.0}, {"order": "parallel spins", "energy_meV_per_magnetic_atom": 0}, {"order": "spins opposed in all of the Mn1–Mn1 pairs at 2.68 Å, all of the Mn2–Mn2 pairs at 2.69 Å, all of the Mn1–Mn2 pairs at 2.69 Å and all at 4.09 Å", "energy_meV_per_magnetic_atom": 18.4}]}, "ground_state": {"method": "r²SCAN", "program": "dft", "energy_above_hull_meV_per_atom": 110}, "notes_on_the_results": {"notes": ["By their coarse meshes of k-points, the list's energies can be several meV off.", "Spins are parallel out to 2.55 Å, and opposed in all of the Mn2–Mn2 pairs at 2.64 Å and in all of the Mn1–Mn1 pairs at 2.65 Å. The spins form (001) layers 2.1 Å apart, three up and three down.", "This is the lowest state found from 24 collinear starts. The list's distances and energies, per Mn or Ni atom, are from rougher runs with fewer k-points, on the structure relaxed from parallel spins. With the two compared states relaxed and with the full k-points, this state lies 20 meV per Mn or Ni atom below parallel spins. The list leaves out further states, from +28 up."]}}